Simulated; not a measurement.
{"formula": "VMnIr6", "space_group": "P4/mmm", "property": "magnetic moments under pressure", "method": {"name": "r²SCAN, from cells of slightly less and more volume with the shape and atoms relaxed, at 0 K", "program": "dft", "known_error": "In our tests of r²SCAN on three strongly magnetic metals, the net moment's fall with pressure was within 12% of the measured one in two of them, but three times too small in YFe₂, and in 29 crystals whose d ln m/d ln V was 1 or more, another meta-GGA found no magnetic order in half, and typically differed by a factor of two in the rest."}, "notes": ["The values leave out spin–orbit coupling.", "The remaining notes are on the crystal's structure and ground state.", "r²SCAN can give a metal moments that are too large, or that the real one lacks, and can choose the wrong order."], "structure": {"cell": {"a": 5.398, "c": 3.811}, "sites": [["V", "1a", 0, 0, 0], ["Mn", "1c", 0.5, 0.5, 0], ["Ir", "2f", 0, 0.5, 0], ["Ir", "4k", 0.2471, 0.2471, 0.5]], "relaxed_in": "r²SCAN", "starting_structure": "a calculated one from the Alexandria database"}, "values": {"log_moment_slope_with_log_volume": 1.17, "hydrostatic_bulk_modulus_GPa": 314}, "ground_state": {"method": "r²SCAN", "program": "dft", "energy_above_hull_meV_per_atom": 9, "magnetic_order": "ferromagnetic"}, "notes_on_the_results": {"notes": ["With 2% less and more volume (steps of 0.02 in ln V), and the shape and atoms relaxed, in the same magnetic order, the pressure changes by +6.60 and −5.95 GPa, which is a bulk modulus of 314 GPa. Each 1% of volume changes a by 0.34% and c by 0.32%.", "The integral of the spin density's size, which is 0.63 μB per atom, changes by −2.33% when squeezed and by +2.34% when stretched, so d ln m/d ln V is 1.17. The net moment changes by −0.037 and +0.039 μB per formula unit."]}, "run_times": {"this_property": ["r²SCAN relaxation in a fixed cell, 5 runs (8 atoms, 784 k-points, spin-polarised): from 11 s to 21 s (both of those: 3 steps) on 16 vCPUs (AMD EPYC), summing to 82 s."]}}